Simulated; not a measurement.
{"formula": "LiPF6", "space_group": "R-3", "property": "electronic permittivity and Born charges", "method": {"name": "HSE06 perturbation theory, with the ions held, on the structure from r²SCAN", "program": "dft", "known_error": "In our tests of HSE06 on 19 crystals without moments, the electronic permittivity was typically 2% from the measured one, and at worst 35% too low."}, "notes": ["The indices and the reflectance, at normal incidence, hold well below the gap and above the vibrations, and the polarisability is by Clausius and Mossotti's relation.", "Tensors have x along a and y in the plane of a and b, and a Born tensor is that of the atom at its site's listed position, with a row for each direction of the field.", "The structure's stability wasn't tested in HSE06.", "The remaining notes are on the crystal's structure and ground state.", "The gap of a halide in r²SCAN is typically 25 to 35% too narrow, by our tests."], "structure": {"cell": {"a": 4.843, "c": 12.631}, "sites": [["Li", "3a", 0, 0, 0], ["P", "3b", 0, 0, 0.5], ["F", "18f", 0.0418, 0.4189, 0.2405]], "relaxed_in": "r²SCAN", "starting_structure": "a calculated one from the Materials Project"}, "values": {"electronic_permittivity": 1.86, "refractive_index": 1.36, "principal_refractive_indices": [1.363, 1.363, 1.364], "birefringence": 0.0, "reflectance_below_the_gap": 0.024, "electronic_polarisability_Å3_per_formula_unit": 4.55, "electronic_permittivity_tensor": [[1.86, 0, 0], [0, 1.86, 0], [0, 0, 1.86]], "born_charges_e": [{"site": "Li", "mean": 1.19, "tensor": [[1.17, -0.08, 0], [0.08, 1.17, 0], [0, 0, 1.22]]}, {"site": "P", "mean": 3.96, "tensor": [[3.97, 0.09, 0], [-0.09, 3.97, 0], [0, 0, 3.94]]}, {"site": "F", "mean": -0.86, "tensor": [[-0.86, -0.24, 0.27], [-0.24, -0.86, 0.26], [0.27, 0.26, -0.86]]}]}, "ground_state": {"method": "r²SCAN", "program": "dft", "energy_above_hull_meV_per_atom": 0, "magnetic_order": "none"}, "run_times": {"this_property": ["HSE06 single point (8 atoms, 3×3×3 k-mesh): 5 s on 16 vCPUs (Intel Xeon).", "HSE06 DFPT permittivity and Born charges with their ground state (8 atoms, 3×3×3 k-mesh, further k-points of its own for the field's response): 13 s on 16 vCPUs (Intel Xeon).", "Together these used 4.8 vCPU-minutes."]}}